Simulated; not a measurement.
{"formula": "CuMn4AlSe8", "space_group": "F-43m", "property": "magnetocrystalline anisotropy and orbital moments", "method": {"name": "r²SCAN with spin–orbit coupling, by second variation with a local stand-in for r²SCAN's exchange–correlation kernel in the spins' response", "program": "dft", "known_error": "We haven't tested its orbital moments against measurements."}, "notes": ["Orbital moments are means over a site's atoms, within atomic spheres, in second variation, and positive where parallel to the atom's spin.", "The finest k-mesh has 125 points, with 165 empty bands and a smearing of 0.1 eV.", "An element's sites are numbered as they come in the structure.", "The remaining notes are on the crystal's structure and ground state.", "Without a U, r²SCAN can turn an insulating sulfide or selenide with moments into a metal, as r²SCAN did GaV₄S₈ in our tests, though most such metals had no gap in HSE06 either.", "r²SCAN can give a metal moments that are too large, or that the real one lacks, and can choose the wrong order."], "caution": "The crystal's structure or ground state is in some doubt; see the notes after the results.", "values": {"anisotropy_constant_MJ_per_m3": null, "spin_magnetisation_T": 0.63, "orbital_moments_μB": {"spins along a": {"Cu": 0.011, "Mn": 0.015, "Se1": 0.006, "Se2": 0.012}}}, "structure": {"cell": {"a": 10.606}, "sites": [["Cu", "4a", 0, 0, 0], ["Mn", "16e", 0.6289, 0.6289, 0.6289], ["Al", "4c", 0.25, 0.25, 0.25], ["Se", "16e", 0.3814, 0.3814, 0.3814], ["Se", "16e", 0.8701, 0.8701, 0.8701]], "relaxed_in": "r²SCAN", "starting_structure": "a calculated one, made by putting other elements into a structure from the Materials Project or the Crystallography Open Database and relaxing it with the learned potential PET-OMat"}, "ground_state": {"method": "r²SCAN", "program": "dft", "energy_above_hull_meV_per_atom": 24, "magnetic_order": "ferromagnetic"}, "notes_on_the_results": {"notes": ["Spin–orbit coupling is added to the collinear state by second variation. In r²SCAN the spin moments within atomic spheres are Cu −0.18, Mn 3.99, Al 0.05, Se1 −0.04, Se2 −0.12 μB.", "The crystal and its order are cubic, so to second order in the coupling no direction is favoured. The fourth-order constant that is left isn't calculated. In a metal it is usually some hundredths of a MJ/m³, but can be much more where an atom has a large orbital moment.", "The remaining notes are on the crystal's structure and ground state.", "The Mn ions lie on a symmetry axis and, by a rough count from the net moment, may have their d level partly filled, and no run started from a Jahn–Teller distortion that alternates from ion to ion. So r²SCAN could have missed a gap that needs such a distortion, or an order of the orbitals or charges."]}, "run_times": {"this_property": ["r²SCAN single point with force-theorem magnetic anisotropy (14 atoms, 5×5×5 k-mesh, spin-polarised): 2.7 min on 4 vCPUs (AMD EPYC)."]}}